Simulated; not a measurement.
{"formula": "TiNbFe2", "space_group": "P4/mmm", "property": "Bader charges", "method": {"name": "r²SCAN, with Bader's analysis of the density", "program": "our DFT code", "known_error": "In our tests on over 100 crystals, our DFT code's and VASP's mean charges of an element differed by 0.01 e in the median, and by about 0.3 e at most, in perchlorates, where our DFT code's match a calculation with all the electrons."}, "notes": ["A Bader charge is not an oxidation state: in a salt it's usually smaller, and in an alloy it also counts how the atoms share the space.", "Our own script averages the atoms' charges, and gives any maximum of the density on a bond between two like atoms of a non-metal or metalloid to those atoms.", "Electrons between the atoms, as in an electride, count as an atom's unless the density has a maximum there.", "The remaining notes are on the crystal's structure and ground state.", "r²SCAN puts the magnetic metals Cr, Fe and Co too low in energy beside many of their compounds, so one that has been made can seem unstable, most of all where that element is among its competing phases.", "r²SCAN can give a metal moments that are too large, or that the real one lacks, and can choose the wrong order."], "caution": "The crystal's structure or ground state is in some doubt; see the notes after the results.", "structure": {"cell": {"a": 3.038, "c": 6.088}, "sites": [["Ti", "1a", 0, 0, 0], ["Nb", "1b", 0, 0, 0.5], ["Fe", "2h", 0.5, 0.5, 0.2468]], "relaxed_in": "r²SCAN", "starting_structure": "a calculated one from the Alexandria database"}, "values": {"mean_charges_e": {"Ti": 1.23, "Nb": 0.78, "Fe": -1.0}, "mean_basin_volumes_Å3": {"Ti": 10.3, "Nb": 14.4, "Fe": 15.7}}, "ground_state": {"method": "r²SCAN", "program": "our DFT code", "energy_above_hull_meV_per_atom": 94, "magnetic_order": "ferrimagnetic"}, "notes_on_the_results": {"notes": ["The remaining notes are on the crystal's structure and ground state.", "Another structure of this formula, one built by analogy in space group Fm-3m, lies 12 meV per atom below the crystal."]}, "run_times": {"this_property": ["Our DFT code, r²SCAN single point with Bader charges (4 atoms, 3,872 k-points, spin-polarised): 2.7 min on 4 vCPUs (Intel Xeon)."]}}